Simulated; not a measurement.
{"formula": "Cr3C2", "space_group": "R-3c", "property": "electric field gradients and quadrupole couplings", "method": {"name": "r²SCAN", "program": "dft", "known_error": "In our tests on 74 crystals, none a known magnet or with a U, 83 quadrupole couplings lay typically 10% from the measured ones, but small ones can be far off, and in four salts with nearly degenerate d orbitals Fe's Mössbauer splittings were mostly 1.6 to 3 times too large."}, "notes": ["The gradients are for atoms at rest. Vzz is the tensor's principal value of largest size. A coupling is the size of eQVzz/h, for the isotope's tabulated quadrupole moment Q (Stone, IAEA, INDC(NDS)-0833, 2021).", "The remaining notes are on the crystal's structure and ground state.", "r²SCAN puts the magnetic metals Cr, Fe and Co too low in energy beside many of their compounds, so one that has been made can seem unstable, most of all where that element is among its competing phases.", "r²SCAN can give a metal moments that are too large, or that the real one lacks, and can choose the wrong order."], "caution": "Some of these results are doubtful; see the notes after them.", "structure": {"cell": {"a": 4.958, "c": 13.79}, "sites": [["Cr", "18e", 0.3155, 0, 0.25], ["C", "12c", 0, 0, 0.156]], "relaxed_in": "r²SCAN", "starting_structure": "a calculated one from the Alexandria database"}, "values": {"sites": {"Cr": {"Vzz_1e21_V_per_m2": -3.95, "asymmetry": 0.82, "isotope": "53Cr", "quadrupole_coupling_size_MHz": 14.3, "highest_NQR_line_MHz": 7.93}, "C": {"Vzz_1e21_V_per_m2": -0.68, "asymmetry": 0.68}}}, "ground_state": {"method": "r²SCAN", "program": "dft", "energy_above_hull_meV_per_atom": 51, "magnetic_order": "antiferromagnetic"}, "notes_on_the_results": {"notes": ["By Löwdin's projections, Cr's d orbitals hold 5.09 electrons, and dxy + dx²−y² − (dxz + dyz)/2 − dz² is +0.07, with z along the axis of Vzz. These counts move charge from anions to cations, so they compare only between sites with like neighbours, and to about 0.03 electron. A positive imbalance makes Vzz more positive, but uneven p orbitals, which aren't counted, often outweigh it.", "At C, a coarser mesh of k-points may change the gradient by up to a quarter, or by 0.04 × 10²¹ V/m² where it is small.", "The gradients are those of the magnetic state, whose order, uneven filling of the orbitals or slight distortion can give a site a gradient or an asymmetry that the structure's symmetry forbids. Where it makes a site's atoms differ, the largest is given. Vzz runs from −3.95 to +3.88 at Cr. An NQR line leaves out the hyperfine field of that order, which would split it.", "Where the asymmetry is near 1, Vzz's sign and axis say little.", "The remaining notes are on the crystal's structure and ground state.", "The crystal lies 51 meV per atom above another structure of this formula, a measured one (COD 9009906) in space group Pnma.", "In its magnetic order, a distortion strains the crystal by up to 1.7% and shifts atoms by up to 0.02 Å, which is averaged out in the structure that is given."]}, "run_times": {"this_property": ["r²SCAN single point with electric field gradients, 2 runs (20 atoms, spin-polarised): 81 s (450 k-points) and 84 s (924 k-points) on 16 vCPUs (Intel Xeon).", "r²SCAN single point (20 atoms, 450 k-points, spin-polarised): 58 s on 16 vCPUs (Intel Xeon).", "Together these used 59 vCPU-minutes."]}}